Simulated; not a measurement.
{"formula": "PdAu2Bi", "space_group": "P4/mmm", "property": "electric field gradients and quadrupole couplings", "method": {"name": "r²SCAN", "program": "our DFT code", "known_error": "These runs use's own PAW data, which differ from the ground state's."}, "notes": ["Spin–orbit coupling is left out, which can move the gradients at and beside Au and Bi. In our tests it moved some heavy elements' by next to nothing, and Bi's in Bi₂Se₃ by over half."], "caution": "Some of these results are doubtful; see the notes after them.", "structure": {"cell": {"a": 3.719, "c": 5.702}, "sites": [["Pd", "1a", 0, 0, 0], ["Au", "2h", 0.5, 0.5, 0.2354], ["Bi", "1b", 0, 0, 0.5]], "relaxed_in": "r²SCAN", "starting_structure": "a calculated one from the Alexandria database"}, "values": {"sites": {"Pd": {"Vzz_1e21_V_per_m2": 5.53, "asymmetry": 0.0, "isotope": "105Pd", "quadrupole_coupling_size_MHz": 88.3, "highest_NQR_line_MHz": 26.5}, "Au": {"Vzz_1e21_V_per_m2": -14.7, "asymmetry": 0.0, "isotope": "197Au", "quadrupole_coupling_size_MHz": 195, "highest_NQR_line_MHz": 97.4}, "Bi": {"Vzz_1e21_V_per_m2": -39.2, "asymmetry": 0.0, "Vzz_axis": "along c (towards a neighbouring Pd)", "isotope": "209Bi", "quadrupole_coupling_size_MHz": 400, "highest_NQR_line_MHz": 66.7}}}, "ground_state": {"method": "r²SCAN", "program": "our DFT code", "energy_above_hull_meV_per_atom": 129, "magnetic_order": "none"}, "notes_on_the_results": {"notes": ["The gradients are for atoms at rest. Vzz is the tensor's principal value of largest size. A coupling is the size of eQVzz/h, for the isotope's tabulated quadrupole moment Q (Stone, IAEA, INDC(NDS)-0833, 2021, and for Bi arXiv:2503.19488).", "By Löwdin's projections in our DFT code, Bi's p orbital along the axis of Vzz holds 1.13 electrons, and the two across it 1.01 each on average. These counts move charge from anions to cations, so they compare only between sites with like neighbours, and to about 0.03 electron. In our tests an imbalance of under 0.2 electron followed the gradient poorly.", "The gradient at Pd is what is left of large parts that cancel. In our repeats of gradients over 0.3 × 10²¹ V/m² that passed our other checks, our DFT code's and VASP's sizes differed by over a quarter at 3 of 36 sites of Pd.", "The gradient at Au is less sure than the known error says. Those of linear gold(I) were 11 to 38% too small, and those of square-planar gold(III) up to 1.9 mm/s off, most of all where the measured one is near zero.", "At Pd and Au, a coarser mesh of k-points may change the gradient by up to a quarter, or by 0.04 × 10²¹ V/m² where it is small."]}, "run_times": {"this_property": ["Our DFT code, r²SCAN single point with electric field gradients (4 atoms, 12,348 k-points): 60 s on 4 vCPUs (Intel Xeon).", "Our DFT code, r²SCAN single point with electric field gradients on a coarser k-mesh as a check (4 atoms, 4,840 k-points): 25 s on 4 vCPUs (Intel Xeon).", "Our DFT code, r²SCAN single point (4 atoms, 2,592 k-points): 11 s on 4 vCPUs (AMD EPYC).", "Together these used 6.4 vCPU-minutes."]}}